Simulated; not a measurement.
{"formula": "SrPt2Sn4", "space_group": "Pnma", "property": "electric field gradients and quadrupole couplings", "method": {"name": "r²SCAN", "program": "dft", "known_error": "These runs use's own PAW data, which differ from the ground state's."}, "notes": ["The gradients are for atoms at rest. Vzz is the tensor's principal value of largest size. A coupling is the size of eQVzz/h, for the isotope's tabulated quadrupole moment Q (Stone, IAEA, INDC(NDS)-0833, 2021). A site's number counts its element's sites in the structure's order.", "Spin–orbit coupling is left out, which can move the gradients at and beside Pt and Sn. In our tests it moved some heavy elements' by next to nothing, and Bi's in Bi₂Se₃ by over half."], "caution": "Some of these results are doubtful; see the notes after them.", "structure": {"cell": {"a": 18.825, "b": 4.575, "c": 7.451}, "sites": [["Sr", "4c", 0.1432, 0.25, 0.0176], ["Pt", "4c", 0.2122, 0.25, 0.5338], ["Pt", "4c", 0.4671, 0.25, 0.7477], ["Sn", "4c", 0.0656, 0.25, 0.4775], ["Sn", "4c", 0.3057, 0.25, 0.235], ["Sn", "4c", 0.3185, 0.25, 0.821], ["Sn", "4c", 0.4669, 0.25, 0.3677]], "relaxed_in": "r²SCAN", "starting_structure": "a calculated one from the Alexandria database"}, "values": {"sites": {"Sr": {"Vzz_1e21_V_per_m2": 3.13, "asymmetry": 0.44, "isotope": "87Sr", "quadrupole_coupling_size_MHz": 23.1, "highest_NQR_line_MHz": 3.79}, "Pt1": {"Vzz_1e21_V_per_m2": -4.35, "asymmetry": 0.85, "Vzz_axis": "along b"}, "Pt2": {"Vzz_1e21_V_per_m2": -3.53, "asymmetry": 0.49, "Vzz_axis": "along b"}, "Sn1": {"Vzz_1e21_V_per_m2": -7.0, "asymmetry": 0.66}, "Sn2": {"Vzz_1e21_V_per_m2": 13.7, "asymmetry": 0.35}, "Sn3": {"Vzz_1e21_V_per_m2": 7.79, "asymmetry": 0.61}, "Sn4": {"Vzz_1e21_V_per_m2": 12.7, "asymmetry": 0.25}}}, "ground_state": {"method": "r²SCAN", "program": "dft", "energy_above_hull_meV_per_atom": 24, "magnetic_order": "none"}, "notes_on_the_results": {"notes": ["At Pt1, a coarser mesh of k-points changes the gradient by 13%.", "At Pt2, a coarser mesh of k-points changes the gradient by 12%.", "By Löwdin's projections in the DFT code, Pt1's d orbitals hold 9.04 electrons, and dxy + dx²−y² − (dxz + dyz)/2 − dz² is +0.04, with z along the axis of Vzz; Pt2's d orbitals hold 9.05 electrons, and dxy + dx²−y² − (dxz + dyz)/2 − dz² is +0.03, with z along the axis of Vzz. These counts move charge from anions to cations, so they compare only between sites with like neighbours, and to about 0.03 electron. A positive imbalance makes Vzz more positive, but uneven p orbitals, which aren't counted, often outweigh it.", "The gradient at Pt1 and Pt2 is what is left of large parts that cancel.", "At Sr, Sn1, Sn2, Sn3 and Sn4, a coarser mesh of k-points may change the gradient by up to a quarter, or by 0.04 × 10²¹ V/m² where it is small.", "We haven't compared a gradient at Pt1 and Pt2 with measurement, so the known error doesn't cover it.", "Where the asymmetry is near 1, Vzz's sign and axis say little."]}, "run_times": {"this_property": ["r²SCAN single point with electric field gradients (28 atoms, 160 k-points): 3.4 min on 4 vCPUs (Intel Xeon).", "r²SCAN single point with electric field gradients on a coarser k-mesh as a check (28 atoms, 100 k-points): 2.2 min on 4 vCPUs (Intel Xeon).", "r²SCAN single point (28 atoms, 140 k-points): 76 s on 16 vCPUs (Intel Xeon).", "Together these used 43 vCPU-minutes."]}}